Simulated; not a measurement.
{"formula": "Fe15GaAl4", "space_group": "P4/mmm", "property": "plasma frequency and Fermi velocity", "method": {"name": "r²SCAN", "program": "The DFT code and BoltzTraP2 26.3.1", "known_error": "In our tests on 28 metals, its plasma frequencies missed the measured ones by 13% in the median and were mostly too high, most of all in the magnets Fe and FeSn, at 1.7 and 2.6 times the measured."}, "notes": ["BoltzTraP2 interpolated the bands from 240 irreducible k-points. The sums over the Fermi surface are at 300 K, without spin–orbit coupling. The plasma frequency is Drude's, unscreened. All electrons are taken to have one mean free path λ, which isn't calculated. Correlations that make electrons heavier are left out.", "These are the figures of the magnetic order that is given, and can change much with that order.", "The remaining notes are on the crystal's structure and ground state.", "r²SCAN puts the magnetic metals Cr, Fe and Co too low in energy beside many of their compounds, so one that has been made can seem unstable, most of all where that element is among its competing phases.", "r²SCAN can give a metal moments that are too large, or that the real one lacks, and can choose the wrong order."], "structure": {"cell": {"a": 3.661, "c": 18.03}, "sites": [["Fe", "1a", 0, 0, 0], ["Fe", "2e", 0, 0.5, 0.5], ["Fe", "2g", 0, 0, 0.1999], ["Fe", "2g", 0, 0, 0.4], ["Fe", "4i", 0, 0.5, 0.1001], ["Fe", "4i", 0, 0.5, 0.3], ["Ga", "1c", 0.5, 0.5, 0], ["Al", "2h", 0.5, 0.5, 0.2002], ["Al", "2h", 0.5, 0.5, 0.4]], "relaxed_in": "r²SCAN", "starting_structure": "a calculated one from the Alexandria database"}, "values": {"plasma_frequency_eV": 3.54, "rms_fermi_velocity_1e5_m_per_s": 3.87, "resistivity_times_mean_free_path_1e-16_ohm_m2": 17.1, "lowest_plasma_frequency_eV": 3.23, "highest_plasma_frequency_eV": 3.68, "resistivity_times_mean_free_path_along_best_axis_1e-16_ohm_m2": 15.4, "resistivity_times_mean_free_path_along_worst_axis_1e-16_ohm_m2": 22.0, "spin_polarisation_of_current_percent": 24}, "ground_state": {"method": "r²SCAN", "program": "dft", "energy_above_hull_meV_per_atom": 10, "magnetic_order": "ferromagnetic"}, "notes_on_the_results": {"notes": ["The plasma frequency is 3.68 eV in the ab plane and 3.23 along c, with a root mean square of 3.54.", "The resistivity times λ is 15.4 × 10⁻¹⁶ Ω m² in the ab plane and 22.0 along c, with a harmonic mean of 17.1.", "The mean plasma frequency is 2.78 eV for the majority spin and 2.18 eV for the minority spin, which add in squares. In these sums the two spins have 0.10 and 0.28 states per eV and atom, with root-mean-square velocities of 5.93 and 2.78 × 10⁵ m/s. With one relaxation time, the current's spin polarisation is 24%, in favour of the majority spin."]}, "run_times": {"this_property": ["r²SCAN single point with band energies, 8 runs (20 atoms, 900 k-points, spin-polarised): from 59 s (bands at 120 k-points) to 1.9 min (bands at 160 k-points) on 16 vCPUs (AMD EPYC), summing to 10 min.", "BoltzTraP2, band interpolation and Boltzmann transport, 3 runs (20 atoms, 27 bands): from 8 s (45 irreducible k-points) to 15 s (108 irreducible k-points) on 4 vCPUs, summing to 33 s.", "Together these used 2.8 vCPU-hours."]}}